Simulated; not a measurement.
{"formula": "MgIn4", "space_group": "I4/m", "property": "plasma frequency and Fermi velocity", "method": {"name": "r²SCAN", "program": "The DFT code and BoltzTraP2 26.3.1", "known_error": "In our tests on 28 metals, its plasma frequencies missed the measured ones by 13% in the median and were mostly too high, most of all in the magnets Fe and FeSn, at 1.7 and 2.6 times the measured."}, "notes": ["BoltzTraP2 interpolated the bands from 644 irreducible k-points. The sums over the Fermi surface are at 300 K, without spin–orbit coupling. The plasma frequency is Drude's, unscreened. All electrons are taken to have one mean free path λ, which isn't calculated. Correlations that make electrons heavier are left out."], "values": {"plasma_frequency_eV": 8.42, "rms_fermi_velocity_1e5_m_per_s": 13.0, "resistivity_times_mean_free_path_1e-16_ohm_m2": 9.6, "lowest_plasma_frequency_eV": 8.27, "highest_plasma_frequency_eV": 8.73, "resistivity_times_mean_free_path_along_best_axis_1e-16_ohm_m2": 9.19, "resistivity_times_mean_free_path_along_worst_axis_1e-16_ohm_m2": 9.82}, "structure": {"cell": {"a": 7.42, "c": 4.503}, "sites": [["Mg", "2a", 0, 0, 0], ["In", "8h", 0.2016, 0.3958, 0]], "relaxed_in": "r²SCAN", "starting_structure": "a calculated one from the Alexandria database"}, "ground_state": {"method": "r²SCAN", "program": "dft", "energy_above_hull_meV_per_atom": 27, "magnetic_order": "none"}, "notes_on_the_results": {"notes": ["The plasma frequency is 8.27 eV in the ab plane and 8.73 along c, with a root mean square of 8.42. On their own k-mesh, these sums have 0.40 states per eV and atom at the Fermi level.", "The resistivity times λ is 9.82 × 10⁻¹⁶ Ω m² in the ab plane and 9.19 along c, with a harmonic mean of 9.60."]}, "run_times": {"this_property": ["r²SCAN single point with band energies, 4 runs (5 atoms, 360 k-points): from 10 s (bands at 94 k-points) to 22 s (bands at 320 k-points) on 4 vCPUs (AMD EPYC), summing to 68 s.", "r²SCAN single point with band energies (5 atoms, 360 k-points, bands at 644 k-points): 8 s on 16 vCPUs (AMD EPYC).", "BoltzTraP2, band interpolation and Boltzmann transport, 3 runs (5 atoms): from 11 s (4 bands, 94 irreducible k-points) to 13 s (5 bands, 282 irreducible k-points) on 4 vCPUs (AMD EPYC), summing to 36 s.", "Together these used 9.1 vCPU-minutes."]}}